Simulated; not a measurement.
{"formula": "Zr5InSb2", "space_group": "I4/mcm", "property": "optical response and colour of a metal", "method": {"name": "r²SCAN", "program": "dft", "known_error": "In our tests on 21 metals, its reflectance near 633 nm missed the measured one by 4 percentage points in the median, but by 19 to 28 in copper, TiN and AuAl₂, and in an earlier test by 38 in VN."}, "notes": ["The spectrum is that of independent particles, without local fields or spin–orbit coupling. The free electrons' damping isn't calculated, but taken as 0.1 eV. The transitions between bands are smeared by 0.1 eV, and their lifetimes, which would smooth peaks and dips, are left out.", "A reflectance is a flat surface's at normal incidence, and the colour is that of its mirror reflection in daylight. They and ε are means over polarisations. The film is free-standing and has that mean ε, and the sunlight is AM1.5G. The sphere is far smaller than the wavelength, and a value for a range is a mean over photon energy. The dip is the lowest clear local minimum from 390 to 750 nm, and its place is only rough.", "The lowest plasmon is taken as the first energy at which ε₁ rises through zero with an ε₂ under 2, or under 5 if that zero is sharp. The strongest peak of energy loss can lie far higher. Over 8 eV ε₁ often grazes zero, so the plasmon can be many eV wide, and another zero could have counted. Its energy hasn't been tested against measurement."], "values": {"unscreened_plasma_energy_of_free_electrons_eV": 2.64, "least_unscreened_plasma_energy_over_polarisations_eV": 1.71, "polarisation_of_plasmon_and_onset": "along c", "lowest_plasmon_eV": 16.61, "interband_onset_eV": null, "reflectance_percent": {"450 nm": 39, "550 nm": 46, "633 nm": 50, "650 nm": 51}, "permittivity_at_633_nm": {"ε1": -0.18, "ε2": 16}, "dip_in_reflectance": {"wavelength_nm": 430, "reflectance_percent": 38}, "interband_ε2": {"0.5 eV": 66, "0.75 eV": 43, "1 eV": 36, "1.25 eV": 24, "1.5 eV": 21, "2 eV": 15, "3 eV": 11, "5 eV": 9.4}, "plasmonic_quality_−ε1/ε2_at_633_nm": 0.01, "colour_CIELAB": {"L*": 74, "a*": 1, "b*": 7, "C*": 7}, "sunlight_absorbed_by_an_opaque_piece_percent": 47, "daylight_through_a_10_nm_film_percent": 31, "width_of_hyperbolic_range_eV": 0.0, "absorption_of_a_small_sphere_in_water_um2_per_um3": {"400 to 700 nm": 17, "700 to 1350 nm": 5.9}, "mean_interband_ε2_from_800_to_2500_nm": 35}, "structure": {"cell": {"a": 11.234, "c": 5.658}, "sites": [["Zr", "4b", 0, 0.5, 0.25], ["Zr", "16k", 0.0778, 0.2226, 0], ["In", "4a", 0, 0, 0.25], ["Sb", "8h", 0.1632, 0.6632, 0]], "relaxed_in": "r²SCAN", "starting_structure": "a guess, made by putting other elements into another crystal's structure, and relaxing or resizing it with learned potentials"}, "ground_state": {"method": "r²SCAN", "program": "dft", "energy_above_hull_meV_per_atom": 0, "magnetic_order": "none"}, "notes_on_the_results": {"notes": ["The free electrons' plasma energy is 2.64 eV (1.7 across c and 3.9 along c). The plasmon is given for light polarised along c, where the crystal conducts best. That polarisation's ε₁ first rises through zero at 1.99 eV, but with an ε₂ of 13 that is too damped to count as a plasmon. The lowest zero that is sharp, or has little loss, is the plasmon at 16.61 eV.", "For light polarised along c, the ε₂ of the transitions between bands is already over 1 at 0.3 eV, the lowest energy that is looked at, so no onset is given. A clear window, in which it stays under 1 just above the plasmon, is looked for only where the plasmon lies under 5 eV.", "At 633 nm, depending on the polarisation, it reflects 51% across c and 48% along c, a contrast of 3 points.", "The absorption of a small sphere of it in water has no strong, clear peak between 0.5 and 5 eV, but rises to 46 μm² per μm³ by 5 eV. The sphere's plasmon needs ε₁ near −3.5 and a small ε₂.", "From 0.3 eV, the lowest energy that is looked at, to 0.94 eV, ε₁ is negative for one polarisation and positive for another, and that is the widest of several such stretches. But to count as hyperbolic it has to be larger in size than ε₂ in both, and no such range is 0.05 eV wide. Within that stretch it comes nearest at 0.30 eV, where ε is 28 + 104i across c and −141 + 126i along c."]}, "run_times": {"this_property": ["r²SCAN single point with independent-particle optics (16 atoms, 160 k-points, 80-point k-mesh for the optics, 255 bands, k·p interpolation between the k-points): 3.0 min on 4 vCPUs (AMD EPYC)."]}}